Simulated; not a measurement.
{"what": "The least recoil energy that knocks Mo off a surface, as in sputtering and in the ion step of plasma atomic layer etching", "surface": "bare Mo(110), then modified (added S: 4 in the cell, or 4.8 per nm²)", "kick": "It's given to the Mo atom, along the outward normal.", "series": "Other records change the material, its ending, the modifier, its coverage, the kicked atoms or the angle.", "method": "Born–Oppenheimer molecular dynamics in plane-wave PAW DFT, with r²SCAN in VASP, a cutoff of 400 eV and no dipole correction. It has a shifted 2×2 mesh, Gaussian smearing of 0.2 eV, whose free energy it follows, and the PAW files Mo and S.", "search": "The kicked atoms are given one common velocity, and the rest start still, at 0 K. Velocity Verlet moves them on VASP's forces, with no thermostat and a time step that keeps each move under about 0.1 Å. As bonds stretch, the electrons are solved again from spin-polarised starts, and a lower state is taken. A trial near the threshold then goes back to about where that state became the lower. The energy that it still gains is added to the outward motion of the kicked atoms and their ligands. A trial ends once the leading atom has turned back, or has come clear, with whatever it carries, by 2.5 Å more than the covalent radii's sum and at least 4 Å, or by 0.8 Å less once it's over the whole slab and pulled by under 0.2 eV/Å. One that does neither in 1.6 ps or 700 steps, or that nears the slab's next image, counts as not leaving. One that is clear counts as leaving if it has energy to spare. That is its kinetic energy along the normal, less the binding that remains and the numerical drift of the total energy, of which a hot molecule, or one with atoms that weren't kicked, is charged only its rise's share. The binding comes from the slab and the fragment calculated apart, each neutral and as it stands. Kicks are tried until one that takes it off and one that doesn't lie within 6%. That assumes that a stronger kick never does less, which can fail where the atom runs into others or can take them with it. Where that seemed likely, a weaker kick was tried too.", "limits": "This is one site and one direction, and counts only the first flight. What leaves is taken to be neutral, and the electrons stay in their lowest state that was found. Their total spin is free to change, which a real flight may be too quick for, and would then cost more. There are no vibrations, which would spread the threshold, and no spin–orbit coupling, which would lower it for a heavy open-shell atom. It isn't the ion energy at which sputtering begins, since an ion passes on only part of its energy, and that has to be turned outwards.", "check_against_measurements": "Three thresholds in r²SCAN were checked against electron-beam damage. A threshold's largest part is the energy to free an atom, which was checked by 24 elements' cohesive energies, without zero-point or spin–orbit terms. In r²SCAN those are a mean of 0.36 eV (6%) off, and the differences between elements 0.51 eV (25%), of which 94% have the right sign. The three thresholds meet the marks that were set beforehand, but those differences miss theirs, of 20%, so a comparison between elemental solids is rough. Mo's own cohesive energy is 5.70 eV, 16.5% under the measured one (Kittel, 2005). Its bonds to other elements weren't checked.", "slab": "Mo₆₀S₄, over 84 Å². The slab was cut from the bulk crystal, with 5 atomic layers. The lowest 2 are held at the bulk's places. The modified layer is the lowest, in r²SCAN+rVV10 in our DFT code, of those that learned potentials proposed after 7,823 trial structures. A plasma leaves a layer that is less ordered, and often thicker. Its lattice is r²SCAN+rVV10's, from our DFT code. Its free atoms were relaxed in r²SCAN in VASP, to a largest force of 0.02 eV/Å.", "threshold_in_r²SCAN": {"eV": 7.56, "between_eV": [7.36, 7.765], "found": "as the middle of those two kicks, to within 2.7%", "the_Mo_leaves_just_above_it_as": "Mo", "ratio_to_the_frozen_removal_energy": 1.06}, "the_kicked_atoms": {"about": "In r²SCAN, before the kick. Bonds are judged by distance, up to 1.25 times the covalent radii's sum, but none is counted between a compound's cations, and only one for an H on a non-metal. Bader's charges scatter by about 0.1 e between like atoms.", "kicked_mass_Da": 96.0, "depth_of_the_Mo_under_the_highest_atom_Å": 1.83, "bonds_to_the_rest_Å": {"Mo–Mo": [2.65, 2.65, 2.72, 2.72, 2.76, 2.76, 3.1, 3.16, 3.16, 3.16], "Mo–S": [2.7]}, "in_the_way": "Going straight, a kicked Mo would pass 2.13 Å from S 63. They're 2.70 Å apart at rest, and their covalent radii sum to 2.59. So it probably has to squeeze past, and the threshold may not be a measure of its bonds alone.", "Bader_charges_e": {"the_kicked_Mo": 0.22, "mean_of_the_atoms_that_hold_it": {"Mo": 0.16, "S": -0.81}}}, "frozen_removal_energy": {"about": "The energy to take the kicked atoms far away with every atom frozen, theirs and the slab's, as single points on the r²SCAN structure. The slab and the free atoms are each neutral, and each the lowest that a few starting spins led to. The other methods start from r²SCAN's electronic states, and only rVV10 has long-range dispersion. Nothing relaxes, so it's more than a desorption energy.", "eV": {"r²SCAN": 7.12, "r²SCAN+rVV10": 7.54, "PBEsol": 8.81, "RPBE": 6.85}, "the_methods": "agree that it costs energy", "spread_eV": 1.97, "spread_%_of_r²SCAN's": 27.6, "moments_in_r²SCAN_μB": {"free Mo": 6, "the slab that is left": 0.0}}, "trials_in_r²SCAN": [{"kick_eV": 7.36, "outcome": "the Mo turned back", "after_fs": 385, "steps_calculated": 100, "highest_rise_Å": 4.52, "gained_by_changes_of_spin_state_eV": 0.03, "drift_of_the_total_energy_%_of_the_kick": -0.3}, {"kick_eV": 7.765, "outcome": "Mo leaves", "after_fs": 355, "steps_calculated": 94, "highest_rise_Å": 5.68, "kinetic_energy_along_the_normal_eV": 0.2, "binding_that_remains_eV": 0.1, "spare_eV": 0.12, "gained_by_changes_of_spin_state_eV": 0.03, "drift_of_the_total_energy_%_of_the_kick": -0.3}, {"kick_eV": 8.237, "outcome": "Mo leaves", "after_fs": 277, "steps_calculated": 77, "highest_rise_Å": 5.76, "kinetic_energy_along_the_normal_eV": 0.71, "binding_that_remains_eV": 0.1, "spare_eV": 0.63, "gained_by_changes_of_spin_state_eV": 0.03, "drift_of_the_total_energy_%_of_the_kick": -0.2}, {"kick_eV": 10.26, "outcome": "Mo leaves", "after_fs": 191, "steps_calculated": 66, "highest_rise_Å": 5.81, "kinetic_energy_along_the_normal_eV": 2.63, "binding_that_remains_eV": 0.1, "spare_eV": 2.54, "gained_by_changes_of_spin_state_eV": 0.01, "drift_of_the_total_energy_%_of_the_kick": -0.1}], "the_slowest_flight_that_left": {"about": "In r²SCAN, after the kick of 7.765 eV. The rise, the kinetic energy and the pull are along the normal, for the centre of mass of the kicked atoms with any ligands that hung on them, less any that have broken away. Their moment is that within the PAW spheres, which hold only part of it.", "columns": ["fs", "rise_Å", "kinetic_energy_eV", "the_cell's_potential_energy_eV", "pull_back_eV_per_Å", "moment_μB"], "rows": [[14.6, 0.56, 6.69, 1.05, 2.94, 0.0], [27.32, 1.01, 5.62, 1.99, 1.99, 1.6], [44.01, 1.54, 4.55, 2.74, 1.97, 2.66], [62.56, 2.07, 3.56, 3.73, 1.82, 3.45], [80.07, 2.51, 2.8, 4.66, 1.57, 3.76], [104.26, 3.04, 2.03, 5.54, 1.4, 4.09], [129.74, 3.51, 1.42, 6.04, 1.16, 4.29], [163.71, 4.02, 0.89, 6.41, 0.9, 4.4], [206.18, 4.52, 0.53, 6.88, 0.55, 4.48], [261.39, 5.02, 0.32, 6.99, 0.3, 4.53], [329.33, 5.51, 0.22, 7.01, 0.14, 4.54]], "hardest_pull_eV_per_Å": 2.94, "at_a_rise_of_Å": 0.56, "as_Mo_comes_clear": {"angle_from_the_normal_deg": 32, "kinetic_energy_of_its_sideways_motion_eV": 0.08, "kinetic_energy_of_the_slab_eV": 0.43, "largest_move_of_an_atom_of_the_slab_Å": 0.41}}, "least_energy_of_a_particle_that_could_give_the_kick": {"about": "By the kinematics of one elastic head-on collision, from the r²SCAN threshold. They hold only for one direct hit from behind the atom, as by an electron that has crossed a thin foil, and aren't thresholds for a plasma's ions.", "an_ion_eV": {"He": 49.2, "Ne": 13.2, "Ar": 9.11, "Kr": 7.6, "Xe": 7.75}, "an_electron_keV": 263.0}, "tests_of_the_method": {"The frozen removal energy in r²SCAN on a shifted 4×4 mesh": {"eV": 7.14, "difference_eV": 0.02, "difference_%": 0.3}}, "structure": {"about": "In Å, with atoms counted from 0.", "cell": [[10.428, 0.0, 0.0], [-3.792, 8.044, 0.0], [0.0, 0.0, 24.7]], "symbols": ["Mo", "Mo", "Mo", "Mo", "Mo", "Mo", "Mo", "Mo", "Mo", "Mo", "Mo", "Mo", "Mo", "Mo", "Mo", "Mo", "Mo", "Mo", "Mo", "Mo", "Mo", "Mo", "Mo", "Mo", "Mo", "Mo", "Mo", "Mo", "Mo", "Mo", "Mo", "Mo", "Mo", "Mo", "Mo", "Mo", "Mo", "Mo", "Mo", "Mo", "Mo", "Mo", "Mo", "Mo", "Mo", "Mo", "Mo", "Mo", "Mo", "Mo", "Mo", "Mo", "Mo", "Mo", "Mo", "Mo", "Mo", "Mo", "Mo", "Mo", "S", "S", "S", "S"], "positions": [[-0.474, 4.692, 2.0], [0.0, 7.373, 2.0], [1.422, 0.67, 2.0], [1.896, 3.352, 2.0], [2.37, 6.033, 2.0], [4.266, 2.011, 2.0], [4.74, 4.692, 2.0], [5.214, 7.373, 2.0], [6.636, 0.67, 2.0], [7.11, 3.352, 2.0], [-2.844, 6.033, 2.0], [-0.948, 2.011, 2.0], [0.948, 5.362, 4.223], [5.214, 0.0, 4.223], [2.844, 1.341, 4.223], [3.318, 4.022, 4.223], [3.792, 6.703, 4.223], [5.688, 2.681, 4.223], [6.162, 5.362, 4.223], [0.0, 0.0, 4.223], [8.058, 1.341, 4.223], [-1.896, 4.022, 4.223], [-1.422, 6.703, 4.223], [0.474, 2.681, 4.223], [2.369, 6.044, 6.425], [6.642, 0.674, 6.472], [4.27, 2.008, 6.425], [4.739, 4.69, 6.468], [5.218, 7.367, 6.447], [7.109, 3.354, 6.447], [-2.843, 6.035, 6.468], [1.418, 0.674, 6.42], [-0.956, 2.007, 6.472], [-0.473, 4.682, 6.426], [0.002, 7.37, 6.462], [1.895, 3.347, 6.46], [3.777, 6.708, 8.732], [8.068, 1.324, 8.66], [5.699, 2.667, 8.73], [6.161, 5.363, 8.693], [-0.003, 0.007, 8.733], [-1.89, 4.005, 8.735], [-1.432, 6.688, 8.598], [2.842, 1.335, 8.692], [0.5, 2.708, 8.643], [0.953, 5.36, 8.693], [5.184, 0.006, 8.644], [3.336, 4.021, 8.598], [5.224, 7.361, 10.953], [-0.989, 1.983, 10.898], [7.101, 3.369, 10.87], [-2.761, 6.067, 10.836], [1.434, 0.632, 10.809], [-0.475, 4.741, 10.856], [-0.033, 7.345, 10.789], [4.235, 2.036, 10.851], [1.935, 3.361, 10.798], [2.395, 5.996, 10.809], [6.679, 0.684, 10.907], [4.659, 4.659, 10.821], [8.282, 0.863, 12.697], [4.93, 0.342, 12.567], [0.388, 3.111, 12.568], [-4.235, 5.29, 12.537]], "held_atoms": [0, 1, 2, 3, 4, 5, 6, 7, 8, 9, 10, 11, 12, 13, 14, 15, 16, 17, 18, 19, 20, 21, 22, 23], "kicked_atoms": [50], "direction_of_the_kick": [0, 0, 1], "moves_of_over_0.2_Å_by_the_end_of_the_trial_at_7.765_eV": {"Mo 50": [0.37, -0.78, 5.68], "S 61": [-0.13, 0.17, -0.02], "S 62": [-0.06, 0.25, 0.01], "S 63": [-0.17, 0.38, 0.01]}}, "run_times": ["r²SCAN relaxation in VASP (64 atoms): 1,052 s on 32 vCPUs (AMD EPYC).", "single point in VASP (r²SCAN), 7 runs (63 to 64 atoms): 267 to 1,011 s each on 32 vCPUs (AMD EPYC, Intel Xeon).", "single points of a free atom or molecule in VASP, in several spin states (r²SCAN) (1 atoms): 260 s on 16 vCPUs (AMD EPYC).", "a leg of a r²SCAN trajectory in VASP, 13 runs (64 atoms): 1,929 to 5,610 s each on 32 vCPUs (AMD EPYC, Intel Xeon).", "single points in VASP (r²SCAN, r²SCAN+rVV10, PBEsol, RPBE), 2 runs (63 to 64 atoms): 437 to 464 s each on 32 vCPUs (AMD EPYC, Intel Xeon).", "single points of a free atom or molecule in VASP, in several spin states (r²SCAN, r²SCAN+rVV10, PBEsol, RPBE) (1 atoms): 277 s on 16 vCPUs (AMD EPYC).", "r²SCAN single point in VASP, with Bader's charges by critic2 (64 atoms): 165 s on 32 vCPUs (AMD EPYC)."]}